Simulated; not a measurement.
{"formula": "C11H8N2", "space_group": "P-1", "property": "spin–orbit splittings at the band edges", "method": {"name": "r²SCAN with spin–orbit coupling", "program": "dft", "known_error": "In our tests on 11 semiconductors with no atom heavier than tellurium, r²SCAN's split-off energies were typically 5% under the measured ones (in Carrier and Wei, arXiv:cond-mat/0403409), while its gaps are usually too narrow, and its spin splittings have had only one test against measurement (Sakano et al., arXiv:1205.3005)."}, "notes": ["The bands, and so the gap, were made self-consistent with spin–orbit coupling, with no atom moved.", "The crystal has an inversion, which with time reversal keeps every level twofold, so no band's spins are split.", "Coordinates of k are in the reciprocal axes of the conventional cell.", "The remaining notes are on the crystal's structure and ground state.", "In a crystal of molecules, the gap in r²SCAN+rVV10 was typically 35 to 45% narrower than by G₀W₀ in our tests."], "values": {"r²SCAN_gap_without_the_coupling_eV": 2.54, "r²SCAN_gap_with_the_coupling_eV": 2.54, "valence_top_at": "near k = (0.48, −0.48, 0.02)", "conduction_bottom_at": "zone-boundary point k = (0, 0.5, −0.5)", "valence_spin_splitting_meV": 0, "valence_spin_splitting_coefficient_α_eV_Å": 0, "conduction_spin_splitting_meV": 0, "conduction_spin_splitting_coefficient_α_eV_Å": 0}, "structure": {"cell": {"a": 6.893, "b": 7.163, "c": 9.184, "alpha": 104.69, "beta": 96.84, "gamma": 105.56}, "sites": [["C", "2i", 0.0073, 0.0762, 0.2778], ["C", "2i", 0.0141, 0.6082, 0.3319], ["C", "2i", 0.0666, 0.7434, 0.4853], ["C", "2i", 0.0754, 0.2118, 0.424], ["C", "2i", 0.1745, 0.4974, 0.7616], ["C", "2i", 0.1862, 0.6208, 0.9121], ["C", "2i", 0.2027, 0.0192, 0.7841], ["C", "2i", 0.2749, 0.1637, 0.9429], ["C", "2i", 0.2779, 0.8379, 0.5485], ["C", "2i", 0.3444, 0.9734, 0.6947], ["C", "2i", 0.3683, 0.496, 0.7246], ["H", "2i", 0.1181, 0.0412, 0.2097], ["H", "2i", 0.1439, 0.5869, 0.2811], ["H", "2i", 0.1496, 0.208, 0.9884], ["H", "2i", 0.2389, 0.2837, 0.4664], ["H", "2i", 0.3419, 0.0936, 1.0204], ["H", "2i", 0.3881, 0.8012, 0.4801], ["H", "2i", 0.3959, 0.2995, 0.9454], ["H", "2i", 0.5076, 0.0461, 0.7417], ["N", "2i", 0.2002, 0.721, 0.036], ["N", "2i", 0.4695, 0.501, 0.2983]], "relaxed_in": "r²SCAN+rVV10", "starting_structure": "a measured one from the Crystallography Open Database"}, "ground_state": {"method": "r²SCAN+rVV10", "program": "dft", "energy_above_hull_meV_per_atom": 270, "magnetic_order": "none"}, "notes_on_the_results": {"notes": ["Without the coupling, neither edge is a threefold level that lies clear of the other bands, so no split-off energy is given.", "The remaining notes are on the crystal's structure and ground state.", "Its volume ends 9% smaller than in the measured structure from which it began. The calculation leaves out thermal and zero-point expansion."]}, "run_times": {"this_property": ["r²SCAN single point, 2 runs (42 atoms): 7 s (30 k-points) and 16 s (112 k-points) on 16 vCPUs (AMD EPYC).", "r²SCAN single point with band energies, 3 runs (42 atoms, 30 k-points): from 9 s (bands at 30 k-points) to 15 s (bands at 91 k-points) on 16 vCPUs (AMD EPYC), summing to 35 s.", "r²SCAN+SOC single point with band energies (42 atoms, 30 k-points, with a search for the band edges over many further k-points): 22 s on 16 vCPUs (AMD EPYC).", "Together these used 21 vCPU-minutes."]}}